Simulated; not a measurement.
{"formula": "Ca2AsPO7", "space_group": "Cm", "property": "Raman spectrum", "method": {"name": "harmonic modes at Γ, from force constants, Born charges and Raman tensors by perturbation theory in r²SCAN, with Placzek's formula for a powder's areas at 532 nm and 300 K, off resonance", "program": "The DFT code, with our own scripts for the modes, their symmetries and their areas", "known_error": "In our tests on 40 insulators, half of 110 measured Raman lines were met within 1.4%, and nine in ten within 7%; the line of largest area was the one that is measured strongest in 8 of 10 crystals (whose spectra we took from memory), and no efficiency was set against a measured one."}, "notes": ["Strongest means of largest area. Widths aren't calculated, and a narrow line may stand taller.", "Only a few kinds of bond are examined in naming a mode's motion, so it may also stretch others.", "Stability away from Γ wasn't calculated.", "The remaining notes are on the crystal's structure and ground state.", "The gap in r²SCAN is typically 20 to 30% too narrow, by our tests."], "caution": "Some of these results are doubtful; see the notes after them.", "values": {"lines_allowed_by_symmetry": 30, "strongest_line_cm-1": 840, "strongest_line_percent_of_area": 13, "strongest_line_efficiency_1e-9_per_cm_per_sr": 27, "total_efficiency_1e-9_per_cm_per_sr": 200, "lines": [{"frequency_cm-1": 74, "symmetry": "A″", "area_percent_of_strongest": 16, "kinetic_energy_and_motion": "O 90%; bends AsPO₇ groups"}, {"frequency_cm-1": 110, "symmetry": "A′", "area_percent_of_strongest": 43, "kinetic_energy_and_motion": "O 93%; bends AsPO₇ groups"}, {"frequency_cm-1": 127, "symmetry": "A″", "area_percent_of_strongest": "<1", "kinetic_energy_and_motion": "Ca 66%, O 21%"}, {"frequency_cm-1": 159, "symmetry": "A′", "area_percent_of_strongest": 14, "kinetic_energy_and_motion": "O 44%, Ca 26%, As 19%; turns AsPO₇ groups"}, {"frequency_cm-1": 166, "symmetry": "A″", "area_percent_of_strongest": "<1", "kinetic_energy_and_motion": "O 68%; turns AsPO₇ groups"}, {"frequency_cm-1": 179, "symmetry": "A″", "area_percent_of_strongest": 6, "kinetic_energy_and_motion": "O 90%; bends AsPO₇ groups"}, {"frequency_cm-1": 210, "symmetry": "A′", "area_percent_of_strongest": 3, "kinetic_energy_and_motion": "Ca 68%, O 23%"}, {"frequency_cm-1": 215, "symmetry": "A″", "area_percent_of_strongest": "<1", "kinetic_energy_and_motion": "Ca 56%, O 37%"}, {"frequency_cm-1": 242, "symmetry": "A′", "area_percent_of_strongest": 9, "kinetic_energy_and_motion": "Ca 52%, O 30%"}, {"frequency_cm-1": 270, "symmetry": "A″", "area_percent_of_strongest": 7, "kinetic_energy_and_motion": "Ca 49%, O 43%"}, {"frequency_cm-1": 271, "symmetry": "A′", "area_percent_of_strongest": 27, "kinetic_energy_and_motion": "Ca 60%, O 34%"}, {"frequency_cm-1": 304, "symmetry": "A′", "area_percent_of_strongest": 28, "kinetic_energy_and_motion": "O 63%, As 28%; bends AsPO₇ groups"}, {"frequency_cm-1": 326, "symmetry": "A″", "area_percent_of_strongest": 23, "kinetic_energy_and_motion": "Ca 60%, O 27%"}, {"frequency_cm-1": 328, "symmetry": "A′", "area_percent_of_strongest": 57, "kinetic_energy_and_motion": "O 71%; bends AsPO₇ groups"}, {"frequency_cm-1": 345, "symmetry": "A′", "area_percent_of_strongest": 21, "kinetic_energy_and_motion": "O 66%, As 27%; bends AsPO₇ groups"}, {"frequency_cm-1": 358, "symmetry": "A″", "area_percent_of_strongest": 46, "kinetic_energy_and_motion": "O 94%; bends AsPO₇ groups"}, {"frequency_cm-1": 395, "symmetry": "A′", "area_percent_of_strongest": 36, "kinetic_energy_and_motion": "O 84%; bends AsPO₇ groups"}, {"frequency_cm-1": 413, "symmetry": "A″", "area_percent_of_strongest": 20, "kinetic_energy_and_motion": "O 85%; bends AsPO₇ groups"}, {"frequency_cm-1": 431, "symmetry": "A′", "area_percent_of_strongest": 5, "kinetic_energy_and_motion": "O 90%; bends AsPO₇ groups"}, {"frequency_cm-1": 443, "symmetry": "A″", "area_percent_of_strongest": 13, "kinetic_energy_and_motion": "O 96%; bends AsPO₇ groups"}, {"frequency_cm-1": 520, "symmetry": "A′", "area_percent_of_strongest": 9, "kinetic_energy_and_motion": "O 70%, P 28%; bends AsPO₇ groups"}, {"frequency_cm-1": 541, "symmetry": "A″", "area_percent_of_strongest": 8, "kinetic_energy_and_motion": "O 76%, P 22%; bends AsPO₇ groups"}, {"frequency_cm-1": 623, "symmetry": "A′", "area_percent_of_strongest": 43, "kinetic_energy_and_motion": "O 47%, P 46%"}, {"frequency_cm-1": 840, "symmetry": "A′", "area_percent_of_strongest": 100, "kinetic_energy_and_motion": "O 93%; stretches As–O symmetrically"}, {"frequency_cm-1": 871, "symmetry": "A″", "area_percent_of_strongest": 30, "kinetic_energy_and_motion": "O 79%, As 21%; stretches As–O antisymmetrically"}, {"frequency_cm-1": 884, "symmetry": "A′", "area_percent_of_strongest": 28, "kinetic_energy_and_motion": "O 81%, As 18%; stretches As–O antisymmetrically"}, {"frequency_cm-1": 967, "symmetry": "A′", "area_percent_of_strongest": 98, "kinetic_energy_and_motion": "O 81%, P 19%; stretches P–O"}, {"frequency_cm-1": 1004, "symmetry": "A′", "area_percent_of_strongest": 36, "kinetic_energy_and_motion": "O 98%; stretches P–O symmetrically"}, {"frequency_cm-1": 1068, "symmetry": "A″", "area_percent_of_strongest": 13, "kinetic_energy_and_motion": "O 56%, P 44%; stretches P–O antisymmetrically"}, {"frequency_cm-1": 1072, "symmetry": "A′", "area_percent_of_strongest": 10, "kinetic_energy_and_motion": "O 57%, P 42%; stretches P–O antisymmetrically"}], "optical_modes_by_where_symmetry_allows_them": {"Raman and infrared": "17A′ + 13A″"}, "mean_electronic_permittivity": 2.77}, "structure": {"cell": {"a": 6.946, "b": 9.217, "c": 4.781, "beta": 100.84}, "sites": [["Ca", "4b", 0, 0.1928, 0], ["As", "2a", 0.2847, 0, 0.5874], ["P", "2a", 0.7253, 0, 0.4142], ["O", "2a", 0.148, 0, 0.2635], ["O", "2a", 0.5294, 0, 0.5433], ["O", "2a", 0.8857, 0, 0.6808], ["O", "4b", 0.2276, 0.363, 0.2344], ["O", "4b", 0.2668, 0.1523, 0.7683]], "relaxed_in": "r²SCAN", "starting_structure": "a calculated one from the Open Quantum Materials Database"}, "ground_state": {"method": "r²SCAN", "program": "dft", "energy_above_hull_meV_per_atom": 25, "magnetic_order": "none"}, "notes_on_the_results": {"notes": ["The line at 967 cm⁻¹ is 98% as strong as the strongest, so a small error could make them change places.", "In the vibration at 840 cm⁻¹, with the largest move of an atom taken as 0.1 Å, the first-order changes of length include −0.03 to +0.08 Å for P–O (1.53 to 1.60 Å long, and changing most at 1.60), −0.07 to +0.11 Å for As–O (1.66 to 1.75 Å long, and changing most at 1.67) and −0.07 to +0.02 Å for Ca–O (2.28 to 2.43 Å long, and changing most at 2.28).", "For the three strongest lines, the sites with at least 15% of the kinetic energy are: O5 (71%) in the A′ line at 840 cm⁻¹; O2 (32%), P (19%) and O4 (17%) in the A′ line at 967 cm⁻¹; O3 (25%) and O1 (25%) in the A′ line at 328 cm⁻¹. An element's sites are numbered in the structure's order.", "Polar modes are given at their transverse frequencies, with only the Raman area that is scattered within about 15 cm⁻¹ of those. Their longitudinal and oblique waves scatter at other frequencies, up to 1139 cm⁻¹, and are left out of the lines, the total and the shares."]}, "run_times": {"this_property": ["r²SCAN DFPT Γ-point phonons, permittivity and Born charges with their ground state (11 atoms, 75 k-points, further k-points of its own for the field's response): 23 s on 16 vCPUs (AMD EPYC).", "r²SCAN DFPT Raman tensors and χ⁽²⁾ with their ground state (11 atoms, 36 k-points, 80-point k-mesh for the density and further k-points of its own for the field's response): 53 s on 16 vCPUs (Intel Xeon).", "Together these used 20 vCPU-minutes."]}}